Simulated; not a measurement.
{"formula": "Ta2C", "space_group": "P-3m1", "property": "relaxed structure and ground state", "method": {"name": "SCAN", "program": "VASP 6.6.1", "in_general": "The crystal is relaxed with density functional theory in VASP, a plane-wave PAW code, using SCAN, a meta-GGA functional, with spin. DFT starts from a learned potential's guess (PET-MAD or PET-OMat) where that lies near the starting structure, and from the starting structure too where the guess goes far. A few collinear magnetic orders are tried wherever a moment survives, and the relaxation keeps the starting symmetry unless such an order lowers it. All this is at 0 K, for perfectly ordered crystals, without zero-point energy, spin–orbit coupling, a Hubbard U or long-range dispersion forces. VASP gives the energies, forces and stresses, and our own optimiser moves the atoms and the cell, with the stress corrected for the finite cutoff."}, "structure": {"cell": {"a": 3.095, "c": 4.911}, "sites": [["Ta", "2d", "1/3", "2/3", 0.2542], ["C", "1a", 0, 0, 0]], "relaxed_in": "SCAN", "starting_structure": "a measured one from the Crystallography Open Database", "before_relaxation": {"space_group": "P-3m1", "cell": {"a": 3.106, "c": 4.946}, "sites": [["Ta", "2d", "1/3", "2/3", 0.252], ["C", "1a", 0, 0, 0]]}}, "values": {"volume_Å3_per_atom": 13.58, "density_g_per_cm3": 15.24, "formation_energy_eV_per_atom": -0.599, "band_gap_eV": 0.0, "magnetic_order": "none"}, "measured": ["Measured at an unlisted temperature: a = 3.106 Å and c = 4.946 Å (Zeitschrift für Kristallographie - New Crystal Structures 216, 329, 2001; COD 8101059). The relaxed volume is 1.4% smaller. In the measured cell, the relaxed fractional coordinates put every atom within 0.02 Å of its measured place."], "notes_on_the_results": {"notes": ["Relaxed Ta₂C: space group P-3m1, 3 atoms in the primitive cell, 13.58 Å³ per atom, 15.24 g/cm³", "Neighbours: Ta has 3 C at 2.18 Å and 12 Ta (3 at 3.00, 3 at 3.07 and 6 at 3.09 Å). C has 6 Ta at 2.18 Å [CTa₆ octahedron].", "Formation energy: −0.599 eV per atom, from bcc Ta (space group Im-3m) and graphite (space group P6_3/mmc).", "Magnetism: no moments. No lower state came from starting with parallel spins.", "Band gap (SCAN): none, so it is a metal. Its electrons could fill whole bands, but these overlap the next by at least 0.75 eV. The density of states at the Fermi level, averaged over about 0.1 eV, is 0.21 per eV per atom."]}, "run_times": {"this_calculation": ["VASP, SCAN single point, 3 runs (3 atoms, light settings): from 34 s (700 k-points) to 1.8 min (700 k-points, spin-polarised) on 4 vCPUs, summing to 3.9 min.", "The learned potential PET-OMat, finite-difference Hessian to precondition DFT's relaxation, 2 runs (3 atoms): 8 to 10 s each on 4 vCPUs (Intel Xeon).", "VASP, SCAN relaxation (3 atoms, 576 k-points, 3 steps): 2.4 min on 4 vCPUs (Intel Xeon).", "VASP, SCAN relaxation (3 atoms, 3,179 k-points, 4 steps): 3.6 min on 16 vCPUs (AMD EPYC).", "VASP, SCAN single point with band energies (3 atoms, 1,352 k-points, bands at 349 k-points): 3.0 min on 4 vCPUs (Intel Xeon).", "Together these used 96 vCPU-minutes."]}}